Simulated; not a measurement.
{"formula": "NaSn3SbTe5", "space_group": "R3m", "property": "effective masses", "method": {"name": "r²SCAN+rVV10 without spin–orbit coupling or phonons, as the bare bands' conductivity masses, averaged over each edge's carriers at 300 K", "program": "The DFT code and BoltzTraP2 26.3.1", "known_error": "In our tests on two lead chalcogenides, of whose gaps spin–orbit coupling takes much, masses without it were about four times the measured ones or more."}, "notes": ["A carrier's mass is the harmonic mean over directions.", "The distance to the next band is the least at one k-point, among the states within 0.1 eV of the edge.", "The remaining notes are on the crystal's structure and ground state.", "Without spin–orbit coupling, a narrow gap in r²SCAN+rVV10 of a compound of Sb, Te, Hg or Tl can be too wide as well as too narrow.", "With spin–orbit coupling a gap in r²SCAN+rVV10 is usually too narrow, so it needn't be nearer the real one than the gap without."], "caution": "Some of these results are doubtful; see the notes after them.", "values": {"electron_mass_mₑ": 0.26, "electron_masses_by_direction_mₑ": {"in the ab plane": 0.19, "along c": 0.95}, "electron_density_of_states_mass_mₑ": 0.25, "effective_density_of_conduction_states_at_300_K_per_cm3": 3.1e+18, "conduction_bottom_at": "Γ", "distance_to_the_next_conduction_band_eV": 0.27, "hole_mass_mₑ": 0.38, "hole_masses_by_direction_mₑ": {"in the ab plane": 0.32, "along c": 0.64}, "hole_density_of_states_mass_mₑ": 0.43, "effective_density_of_valence_states_at_300_K_per_cm3": 7.1e+18, "valence_top_at": "Γ", "distance_to_the_next_valence_band_eV": 0.38}, "structure": {"cell": {"a": 4.427, "c": 56.178}, "sites": [["Na", "3a", 0, 0, 0], ["Sn", "3a", 0, 0, 0.1985], ["Sn", "3a", 0, 0, 0.3974], ["Sn", "3a", 0, 0, 0.7977], ["Sb", "3a", 0, 0, 0.5999], ["Te", "3a", 0, 0, 0.1017], ["Te", "3a", 0, 0, 0.2977], ["Te", "3a", 0, 0, 0.5021], ["Te", "3a", 0, 0, 0.7014], ["Te", "3a", 0, 0, 0.9022]], "relaxed_in": "r²SCAN+rVV10", "starting_structure": "a calculated one, made by putting other elements into a structure from the Materials Project or the Crystallography Open Database and relaxing it with the learned potential PET-OMat"}, "ground_state": {"method": "r²SCAN+rVV10", "program": "dft", "energy_above_hull_meV_per_atom": 2, "magnetic_order": "none"}, "notes_on_the_results": {"notes": ["Spin–orbit coupling, which is left out, takes much of HSE06's gap, so the real masses may be far from these, and even several times lighter.", "Spin–orbit coupling may invert these bands, which would make these masses false."]}, "run_times": {"this_property": ["r²SCAN+rVV10 single point with band energies (10 atoms, 100 k-points, bands at 24 k-points): 24 s on 4 vCPUs (Intel Xeon).", "r²SCAN+rVV10 single point with band energies, 5 runs (10 atoms, 100 k-points): from 20 s (bands at 97 k-points) to 71 s (bands at 320 k-points) on 16 vCPUs (Intel Xeon), summing to 3.6 min.", "BoltzTraP2, band interpolation and Boltzmann transport (10 atoms, 5 bands, 365 irreducible k-points): 11 s on 4 vCPUs (AMD EPYC).", "Together these used 60 vCPU-minutes."]}}